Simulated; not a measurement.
{"formula": "ZnTe", "space_group": "F-43m", "property": "the elastic constants, and the bulk, shear and Young's moduli", "method": {"name": "small strains, starting from the crystal as relaxed in optB88-vdW", "program": "VASP 6.6.1", "run_in": "optB88-vdW", "as_run": ["VASP strained the relaxed crystal, in optB88-vdW."], "in_general": "The cell is strained slightly along each independent direction, its atoms are relaxed, and the elastic constants are read from the stresses, in the ground state's own method and magnetic order. The moduli are Hill's means for a dense polycrystal at 0 K. They say how a perfect crystal gives at first, and nothing of when it yields or breaks. Our DFT code, VASP or ABINIT gives the forces and stresses, and our own scripts fit the constants to them. Outside our DFT code they also relax the atoms, and they correct VASP's stress for its cutoff."}, "notes": ["VASP strained the relaxed crystal, in optB88-vdW."], "values": {"bulk_modulus_in_GPa": 45, "shear_modulus_in_GPa": 22, "Young's_modulus_in_GPa": 56}, "structure": {"cell": {"a": 6.166}, "sites": [["Zn", "4a", 0, 0, 0], ["Te", "4c", 0.25, 0.25, 0.25]], "relaxed_in": "optB88-vdW", "starting_structure": "a measured one from the Crystallography Open Database"}, "notes_on_the_results": {"notes": ["Elastic constants in GPa (atoms relaxed under strains of about 1%): C₁₁ = 63.5, C₁₂ = 35.5, C₄₄ = 29.2.", "A polycrystal, by Hill's mean: bulk modulus 44.8 GPa, shear modulus 21.7 GPa, Young's modulus 56.1 GPa, Poisson's ratio 0.29."]}, "run_times": {"this_calculation": ["The learned potential PET-OMat, finite-difference Hessian to precondition DFT's relaxation, 2 runs (2 atoms): 6 to 7 s each on 4 vCPUs (AMD EPYC).", "VASP, optB88-vdW relaxation in a fixed cell for the elastic constants, 2 runs (2 atoms, 1,024 k-points, 2 steps): 47 to 53 s each on 16 vCPUs (AMD EPYC).", "Together these used 28 vCPU-minutes."]}}